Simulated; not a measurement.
{"property": "core-level binding energies and their shifts (XPS)", "surface": "bare Ir(111)", "species": "Ru(EtCp)2 (bis(ethylcyclopentadienyl)ruthenium), adsorbed whole. Its Ru is bonded to 3 Ir of the surface; 4 of its C are each bonded to 1 Ir of the surface. Within the adsorbate 4 Ru–C bonds opened.", "structure_from": "r²SCAN+rVV10 in our DFT code relaxed it, after a search with a learned potential. It's the lowest structure found in which the adsorbate stays whole, but the search also met a lower product of a reaction. In that functional it lies at -2.97 eV from the clean slab and the free adsorbate.", "series": ["Core levels after adsorption of compounds of Ru on bare Ir(111), changing the ligands", "Core levels after adsorption of Ru(EtCp)2 on the close-packed faces of bare metals, changing the metal"], "slab": "The slab was cut from the bulk crystal, with 4 atomic layers. The lowest 2 are held at the bulk's places. Here its cell has 64 Ir, Ru, 14 C and 18 H in all, on 1.02 nm², which makes 0.98 of the added species per nm².", "definition": "A binding energy is the energy that takes one electron out of that atom's core shell, with the other electrons relaxed and the nuclei held, as in the main line of an X-ray photoelectron spectrum (XPS). It counts from the Fermi level. For a shift from a gas, the clean face's work function is added. A shift is this line less the other, so that a positive one is a higher binding energy. Its initial-state part is the change in the depth of the shell's Kohn–Sham level without a hole, and its final-state part is the rest, which is negative where the hole is better screened. Satellites, multiplets and vibrations are left out.", "method": "Plane-wave PAW DFT in VASP 6.6.1, in r²SCAN, RPBE and PBEsol, all on that one structure, with a cutoff of 450 eV, real-space projectors, Gaussian smearing of 0.15 eV, a shifted 3×3 mesh, and the Coulomb kernel cut off across the vacuum. The PAW files are Ir, Ru, C and H. Each energy is the difference of two self-consistent total energies, with and without the hole (ΔSCF). The hole is spherical and has no spin, and the rest of the core is frozen. The runs have no spin. The electron goes to the Fermi level. Our own classical correction, for a charge and its mirror image with the calculated dipole, takes out the repulsion of the hole's periodic images. Charges are Bader's, from critic2, and count the hole's own. They're only a rough guide to a shift, since a hole makes its atom's basin swell, and the border between two atoms of one element moves easily. So a species' gain of Bader electrons overstates what the hole draws from the slab, most of all where its atom is bonded to the surface. A bond here is a distance within about 0.4 Å of the sum of two covalent radii.", "scale": "The calculation gives only differences, so each functional is made to match one measured line of each element, which no shift depends on: Ru 3d5/2 at 280 eV from the Fermi level in ruthenium (as given by the X-Ray Data Booklet); C 1s at 290.84 eV in CH4 gas (as given by Wang and Chong, 2025); Ir 4f7/2 at 60.8 eV from the Fermi level in iridium (as given by the X-Ray Data Booklet).", "known_errors": "Our lab check was on faces of metals, clean and with atoms or small molecules. r²SCAN missed 19 measured shifts of the substrate's own top atoms by 0.07 eV on average, or 20% of their mean size (RPBE by 0.06 eV and PBEsol by 0.06 eV), and by 0.1 at most, and had the right sign in 15 of the 15 of 0.2 eV or more. It missed 34 binding energies by 0.20 eV on average, or 0.05% (RPBE by 0.26 eV and PBEsol by 0.27 eV), and by 0.7 at most. In a change of those from one species or surface to another it missed by 0.29 eV, or 23% of the changes' mean size. That met our own marks. It had no case like this one, with such a species on this sort of substrate, so these values' errors may be larger. A transition metal's own line in a compound is less sure: r²SCAN missed 6 measured shifts of Ti, Cr, Fe and Co between gases by 0.45 eV on average, or 18% (HSE06 by 0.30 eV). The scale of Ru is set in a metallic crystal, and carries over to other materials less well. On such scales r²SCAN's binding energies of gases were off from measurements by -0.1 to +0.1 eV for Sn, -1.2 to -0.3 eV for Ti, -1.1 to -0.3 eV for Cr, +0.3 to +0.4 eV for Fe and +0.2 to +0.9 eV for Co (at most 0.3%), and no other element was tested. A distance between such a line and another element's has that error too, and shifts between like compounds should be surer. On the molecules by which we chose the PAW files, r²SCAN's shifts differed on average from those of all-electron PySCF, whose whole core relaxes, by 0.34 eV for Ru (5%; 3 molecules; 0.07 eV in the final-state part alone) and 0.05 eV for C (1%; 10 molecules; 0.03 eV in the final-state part alone). No all-electron calculation has tested the frozen core of Ir. In tests on Al, Cu or Ru, a line moved by 0.02 eV on average and 0.07 at most with the holes twice as far apart, at the same coverage (6 holes, in PBEsol); by 0.01 eV on average and 0.02 at most with a finer k-mesh (6 holes, in PBEsol); by 0.04 eV on average and 0.14 at most with a cutoff of 600 eV and exact projectors (6 holes, in r²SCAN). At the top of a tall species the holes' distance moved one by 0.11 eV. No thicker slab of a metal was tested. No shift of a surface species from a free molecule was checked against measurements, and such a one also has the error of the face's vacuum level. The lines are for this coverage, and include the field of the species in the other cells. In three PBEsol tests outside metals, a quarter of the coverage moved a line by 0.14 to 0.37 eV, or 14 to 27% of the species' change to the vacuum level. A line also depends on its structure: bonds 0.02 Å shorter moved one molecule's Hf 4f by 0.22 eV.", "doubts_on_the_structure": ["It counts as whole, but has 4 Ru–C bonds stretched by over 18%, and so has gone part of the way to a reaction."], "substrate": {"about": "Its own lines are of a hole in a supercell of 64 atoms of the bulk crystal, at the slab's calculated lattice. The scales' crystals have lattices of their own, so even a pure metal's line can differ a little from the one that sets its scale.", "binding_energy_eV": {"Ir 4f7/2": {"r²SCAN": 60.81, "RPBE": 60.81, "PBEsol": 60.81}}, "clean_face's_work_function_eV": {"r²SCAN": 5.56, "RPBE": 5.35, "PBEsol": 5.64}, "work_function_with_the_species_in_r²SCAN_eV": 3.74}, "lines": [{"line": "Ru 3d5/2", "atom": "Ru1", "which_is": "Ru in Ru(EtCp)2, bonded to 6 C, and to 3 Ir of the surface", "atoms_like_it_with_itself": 1, "bond_lengths_ang": {"C": [2.17, 2.19, 2.2, 2.23, 2.26, 2.26], "surface Ir": [2.49, 2.73, 2.77]}, "height_over_the_clean_face's_outermost_heavy_atom_ang": 2.2, "binding_energy_eV": {"r²SCAN": 280.06, "RPBE": 280.01, "PBEsol": 279.98}, "shifts": [{"from": "free Ru(EtCp)2's Ru bonded to 10 C", "eV": {"r²SCAN": 0.14, "RPBE": -0.01, "PBEsol": 0.2}, "initial-state_part_in_r²SCAN_eV": 3.01, "final-state_part_in_r²SCAN_eV": -2.87}], "in_r²SCAN": {"bader_charge_without_and_with_the_hole_e": [0.53, 0.17], "species'_gain_of_bader_electrons_with_the_hole": 1.13, "correction_for_the_hole's_images_already_included_eV": 0.0}}, {"line": "C 1s", "atom": "C2", "which_is": "C in Ru(EtCp)2, bonded to H and 2 C, and to Ir of the surface", "atoms_like_it_with_itself": 3, "bond_lengths_ang": {"H": [1.09], "C": [1.48, 1.52], "surface Ir": [2.15]}, "height_over_the_clean_face's_outermost_heavy_atom_ang": 2.1, "binding_energy_eV": {"r²SCAN": 283.7, "RPBE": 283.79, "PBEsol": 283.89}, "shifts": [{"from": "free Ru(EtCp)2's C bonded to H, 2 C and Ru (the mean of 3 such atoms, at 289.83 eV in r²SCAN, which lie from 289.76 to 289.88)", "eV": {"r²SCAN": -0.57, "RPBE": -0.62, "PBEsol": -0.42}, "initial-state_part_in_r²SCAN_eV": 1.9, "final-state_part_in_r²SCAN_eV": -2.47}], "in_r²SCAN": {"bader_charge_without_and_with_the_hole_e": [-0.1, -1.05], "species'_gain_of_bader_electrons_with_the_hole": 0.96, "range_of_the_like_atoms'_initial-state_shifts_from_this_one_eV": [-0.33, 0.28], "correction_for_the_hole's_images_already_included_eV": 0.0}}, {"line": "C 1s", "atom": "C3", "which_is": "C in Ru(EtCp)2, bonded to 3 C, and to Ir of the surface", "atoms_like_it_with_itself": 1, "bond_lengths_ang": {"C": [1.43, 1.51, 1.51], "surface Ir": [2.22]}, "height_over_the_clean_face's_outermost_heavy_atom_ang": 2.3, "binding_energy_eV": {"r²SCAN": 284.08, "RPBE": 284.12, "PBEsol": 284.27}, "shifts": [{"from": "free Ru(EtCp)2's C bonded to 3 C and Ru", "eV": {"r²SCAN": -0.31, "RPBE": -0.41, "PBEsol": -0.22}, "initial-state_part_in_r²SCAN_eV": 2.1, "final-state_part_in_r²SCAN_eV": -2.41}], "in_r²SCAN": {"bader_charge_without_and_with_the_hole_e": [-0.06, -1.09], "species'_gain_of_bader_electrons_with_the_hole": 0.94, "correction_for_the_hole's_images_already_included_eV": 0.0}}, {"line": "C 1s", "atom": "C4", "which_is": "C in Ru(EtCp)2, bonded to H, 2 C and Ru", "atoms_like_it_with_itself": 1, "bond_lengths_ang": {"H": [1.1], "C": [1.51, 1.52], "Ru": [2.26]}, "height_over_the_clean_face's_outermost_heavy_atom_ang": 2.6, "binding_energy_eV": {"r²SCAN": 283.37, "RPBE": 283.47, "PBEsol": 283.62}, "shifts": [{"from": "free Ru(EtCp)2's C bonded to H, 2 C and Ru (the one at 289.77 eV in r²SCAN, 1.43, 1.43 and 2.18 Å from its heavy neighbours)", "eV": {"r²SCAN": -0.84, "RPBE": -0.88, "PBEsol": -0.65}, "initial-state_part_in_r²SCAN_eV": 1.69, "final-state_part_in_r²SCAN_eV": -2.53}], "in_r²SCAN": {"bader_charge_without_and_with_the_hole_e": [-0.13, -1.01], "species'_gain_of_bader_electrons_with_the_hole": 0.89, "correction_for_the_hole's_images_already_included_eV": -0.01}}, {"line": "C 1s", "atom": "C5", "which_is": "C in Ru(EtCp)2, bonded to H, 2 C and Ru", "atoms_like_it_with_itself": 4, "bond_lengths_ang": {"H": [1.08], "C": [1.43, 1.43], "Ru": [2.17]}, "height_over_the_clean_face's_outermost_heavy_atom_ang": 4.3, "doubt": "The hole draws much of an electron from the slab, although it lies over 4 Å above the surface. That state may be weak in a spectrum, whose main line would then lie higher.", "binding_energy_eV": {"r²SCAN": 284.49, "RPBE": 284.49, "PBEsol": 284.57}, "shifts": [{"from": "free Ru(EtCp)2's C bonded to H, 2 C and Ru (the one at 289.77 eV in r²SCAN, 1.43, 1.43 and 2.18 Å from its heavy neighbours)", "eV": {"r²SCAN": 0.29, "RPBE": 0.15, "PBEsol": 0.31}, "initial-state_part_in_r²SCAN_eV": 2.33, "final-state_part_in_r²SCAN_eV": -2.04}], "in_r²SCAN": {"bader_charge_without_and_with_the_hole_e": [-0.14, -1.23], "species'_gain_of_bader_electrons_with_the_hole": 0.88, "range_of_the_like_atoms'_initial-state_shifts_from_this_one_eV": [-0.05, 0.11], "correction_for_the_hole's_images_already_included_eV": -0.03}}, {"line": "C 1s", "atom": "C6", "which_is": "C in Ru(EtCp)2, bonded to 3 C and Ru", "atoms_like_it_with_itself": 1, "bond_lengths_ang": {"C": [1.43, 1.43, 1.49], "Ru": [2.2]}, "height_over_the_clean_face's_outermost_heavy_atom_ang": 3.7, "binding_energy_eV": {"r²SCAN": 284.72, "RPBE": 284.7, "PBEsol": 284.8}, "shifts": [{"from": "free Ru(EtCp)2's C bonded to 3 C and Ru", "eV": {"r²SCAN": 0.33, "RPBE": 0.17, "PBEsol": 0.32}, "initial-state_part_in_r²SCAN_eV": 2.41, "final-state_part_in_r²SCAN_eV": -2.08}], "in_r²SCAN": {"bader_charge_without_and_with_the_hole_e": [-0.08, -1.19], "species'_gain_of_bader_electrons_with_the_hole": 0.85, "correction_for_the_hole's_images_already_included_eV": -0.02}}, {"line": "C 1s", "atom": "C7", "which_is": "C in Ru(EtCp)2, bonded to 2 H and 2 C", "atoms_like_it_with_itself": 2, "bond_lengths_ang": {"H": [1.1, 1.11], "C": [1.51, 1.52]}, "height_over_the_clean_face's_outermost_heavy_atom_ang": 3.0, "binding_energy_eV": {"r²SCAN": 284.39, "RPBE": 284.39, "PBEsol": 284.38}, "shifts": [{"from": "free Ru(EtCp)2's C bonded to 2 H and 2 C", "eV": {"r²SCAN": -0.49, "RPBE": -0.61, "PBEsol": -0.45}, "initial-state_part_in_r²SCAN_eV": 1.71, "final-state_part_in_r²SCAN_eV": -2.2}], "in_r²SCAN": {"bader_charge_without_and_with_the_hole_e": [0.1, -1.06], "species'_gain_of_bader_electrons_with_the_hole": 0.68, "range_of_the_like_atoms'_initial-state_shifts_from_this_one_eV": [0.0, 0.08], "correction_for_the_hole's_images_already_included_eV": -0.02}}, {"line": "C 1s", "atom": "C8", "which_is": "C in Ru(EtCp)2, bonded to 3 H and C", "atoms_like_it_with_itself": 2, "bond_lengths_ang": {"H": [1.09, 1.09, 1.09], "C": [1.52]}, "height_over_the_clean_face's_outermost_heavy_atom_ang": 3.7, "binding_energy_eV": {"r²SCAN": 284.6, "RPBE": 284.62, "PBEsol": 284.52}, "shifts": [{"from": "free Ru(EtCp)2's C bonded to 3 H and C", "eV": {"r²SCAN": -0.12, "RPBE": -0.25, "PBEsol": -0.13}, "initial-state_part_in_r²SCAN_eV": 1.65, "final-state_part_in_r²SCAN_eV": -1.77}], "in_r²SCAN": {"bader_charge_without_and_with_the_hole_e": [0.07, -1.11], "species'_gain_of_bader_electrons_with_the_hole": 0.64, "correction_for_the_hole's_images_already_included_eV": -0.07}}, {"line": "Ir 4f7/2", "atom": "Ir9", "which_is": "surface Ir bonded to 9 Ir, and to 2 C of the species", "atoms_like_it_with_itself": 1, "bond_lengths_ang": {"Ir": "2.68 to 2.83", "species C": [2.2, 2.22]}, "height_over_the_clean_face's_outermost_heavy_atom_ang": 0.2, "binding_energy_eV": {"r²SCAN": 60.63, "RPBE": 60.64, "PBEsol": 60.63}, "shifts": [{"from": "the substrate's own line", "eV": {"r²SCAN": -0.18, "RPBE": -0.17, "PBEsol": -0.18}, "initial-state_part_in_r²SCAN_eV": -0.37, "final-state_part_in_r²SCAN_eV": 0.19}], "in_r²SCAN": {"bader_charge_without_and_with_the_hole_e": [0.04, -0.11], "correction_for_the_hole's_images_already_included_eV": 0.0}}, {"line": "Ir 4f7/2", "atom": "Ir10", "which_is": "surface Ir bonded to 9 Ir, and to Ru of the species", "atoms_like_it_with_itself": 3, "bond_lengths_ang": {"Ir": "2.67 to 2.74", "species Ru": [2.77]}, "height_over_the_clean_face's_outermost_heavy_atom_ang": 0.0, "binding_energy_eV": {"r²SCAN": 60.4, "RPBE": 60.41, "PBEsol": 60.43}, "shifts": [{"from": "the substrate's own line", "eV": {"r²SCAN": -0.4, "RPBE": -0.39, "PBEsol": -0.38}, "initial-state_part_in_r²SCAN_eV": -0.41, "final-state_part_in_r²SCAN_eV": 0.01}], "in_r²SCAN": {"bader_charge_without_and_with_the_hole_e": [-0.09, -0.25], "range_of_the_like_atoms'_initial-state_shifts_from_this_one_eV": [0.0, 0.15], "correction_for_the_hole's_images_already_included_eV": 0.0}}, {"line": "Ir 4f7/2", "atom": "Ir11", "which_is": "surface Ir bonded to 9 Ir, and to C of the species", "atoms_like_it_with_itself": 2, "bond_lengths_ang": {"Ir": "2.70 to 2.78", "species C": [2.15]}, "height_over_the_clean_face's_outermost_heavy_atom_ang": 0.1, "binding_energy_eV": {"r²SCAN": 60.42, "RPBE": 60.43, "PBEsol": 60.43}, "shifts": [{"from": "the substrate's own line", "eV": {"r²SCAN": -0.39, "RPBE": -0.38, "PBEsol": -0.37}, "initial-state_part_in_r²SCAN_eV": -0.48, "final-state_part_in_r²SCAN_eV": 0.09}], "in_r²SCAN": {"bader_charge_without_and_with_the_hole_e": [0.03, -0.13], "range_of_the_like_atoms'_initial-state_shifts_from_this_one_eV": [0.0, 0.06], "correction_for_the_hole's_images_already_included_eV": 0.0}}], "agreement_of_the_functionals": {"shifts_whose_sign_they_agree_on": 10, "shifts_whose_sign_they_disagree_on": 0, "other_shifts_within_0.1_eV_of_zero_in_one_or_more": 1, "their_mean_span": "0.14 eV, or 37% of the shifts' mean size"}, "clean_face's_top_atoms'_binding_energies_in_r²SCAN_eV": ["Ir bonded to 9 Ir, 0.0 Å deep: 60.34", "Ir bonded to 12 Ir, 2.2 Å deep: 60.96"], "structure": {"about": "In Å, with z along the outward normal. The atoms with lines are numbered, and the rest of the species and the slab's nearest atoms follow.", "cell_ang": [[10.844, 0.0, 0.0], [-5.422, 9.391, 0.0], [0.0, 0.0, 22.0]], "atoms": ["Ru1 0.00 0.00 0.00", "C2 4.34 -1.38 -0.10", "C3 3.25 0.75 0.14", "C4 2.20 -0.30 0.41", "C5 -0.16 0.37 2.13", "C6 -1.30 0.95 1.50", "C7 3.10 2.10 0.79", "C8 -0.60 3.39 1.54", "Ir9 3.83 0.69 -2.01", "Ir10 -0.27 -1.74 -2.13", "Ir11 5.16 -1.75 -2.06", "C 4.51 0.08 -0.01", "C 4.38 2.81 1.17", "C 2.84 -1.59 -0.08", "H 5.45 0.53 0.29", "H 2.48 2.76 0.15", "H 2.48 1.95 1.69", "H 4.94 2.25 1.92", "H 4.17 3.81 1.56", "H 5.04 2.95 0.29", "H 2.13 -0.34 1.51", "H 2.50 -2.49 0.42", "H 4.95 -2.00 0.57", "C -1.74 2.38 1.51", "C -2.05 -0.13 0.92", "C -1.36 -1.35 1.15", "C -0.19 -1.05 1.91", "H 0.60 0.91 2.68", "H -2.37 2.55 0.63", "H -2.38 2.52 2.39", "H -1.00 4.41 1.53", "H 0.04 3.28 0.66", "H 0.02 3.28 2.43", "H -2.97 -0.02 0.37", "H -1.65 -2.32 0.78", "H 0.54 -1.77 2.23", "Ir 2.46 -1.77 -2.14", "Ir 2.46 3.01 -2.20", "Ir 5.20 3.00 -2.19", "Ir 1.11 0.63 -2.13", "Ir -1.59 -4.06 -2.19", "Ir -1.59 -0.94 -4.34", "Ir -0.23 -3.28 -4.35", "Ir -1.58 0.62 -2.14", "Ir 6.54 -4.06 -2.18", "Ir 7.87 -1.74 -2.18", "Ir 3.83 -4.11 -2.20", "Ir 1.11 -4.09 -2.19", "Ir 1.13 -0.95 -4.33", "Ir 6.57 0.64 -2.20", "Ir 5.18 -3.27 -4.35", "Ir 3.83 -0.94 -4.32", "Ir 6.52 -0.94 -4.35", "Ir 5.17 1.40 -4.34", "Ir 2.49 1.40 -4.34", "Ir 5.17 -6.40 -2.17", "Ir 7.90 2.97 -2.18"]}, "run_times": ["the ground state of a slab in VASP, in PBEsol and then RPBE and then r²SCAN (97 atoms): 2,960 s on 16 vCPUs (AMD EPYC).", "a core hole of a slab in VASP, in PBEsol and then RPBE and then r²SCAN, 11 runs (97 atoms): 1,644 to 4,022 s each on 16 vCPUs (AMD EPYC, Intel Xeon)."]}